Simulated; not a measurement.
{"formula": "K2VBr4F2", "space_group": "I4/mmm", "property": "effective masses", "method": {"name": "r²SCAN+U+rVV10 without spin–orbit coupling or phonons, as the bare bands' conductivity masses, averaged over each edge's carriers at 300 K", "program": "The DFT code and BoltzTraP2 26.3.1"}, "notes": ["A carrier's mass is the harmonic mean over directions.", "The distance to the next band is the least at one k-point, among the states within 0.1 eV of the edge.", "The masses are averaged over magnetic domains.", "The moments are held in their order, which a real crystal may have lost at 300 K. Another order, even of nearly the same energy, can halve or double a heavy mass.", "These masses can depend strongly on the U, and with the same U two codes differed by a quarter in one of our tests. Real carriers in such a crystal may hop as small polarons, which are left out.", "The remaining notes are on the crystal's structure and ground state.", "In our tests on five chlorides and bromides, the gap in r²SCAN with a U was up to 1.5 eV too narrow. We have tested no fluoride, whose gap may be several eV too narrow.", "r²SCAN+U+rVV10 can choose the wrong magnetic order, or give one to a crystal that really has none.", "A U can give moments to a compound with one d electron that really has none, as it does the metal SrVO₃, and VO₂, whose ions really pair."], "caution": "Some of these results are doubtful; see the notes after them.", "structure": {"cell": {"a": 7.377, "c": 8.535}, "sites": [["K", "4d", 0, 0.5, 0.25], ["V", "2a", 0, 0, 0], ["Br", "8h", 0.2424, 0.2424, 0], ["F", "4e", 0, 0, 0.2064]], "relaxed_in": "r²SCAN+U+rVV10 (U = 1 eV on V)", "starting_structure": "a calculated one, made by putting other elements into a structure from the Materials Project or the Crystallography Open Database and relaxing it with the learned potential PET-OMat"}, "values": {"electron_mass_mₑ": 18, "electron_masses_by_direction_mₑ": {"in the ab plane": 19, "along c": 16}, "electron_density_of_states_mass_mₑ": 11, "effective_density_of_conduction_states_at_300_K_per_cm3": 9.7e+20, "distance_to_the_next_conduction_band_of_its_spin_eV": 0.0, "hole_mass_mₑ": 1.1, "hole_masses_by_direction_mₑ": {"in the ab plane": 0.76, "along c": 8.9}, "hole_density_of_states_mass_mₑ": 1.6, "effective_density_of_valence_states_at_300_K_per_cm3": 5e+19, "distance_to_the_next_valence_band_of_its_spin_eV": 0.26}, "ground_state": {"method": "r²SCAN+U+rVV10", "program": "dft", "energy_above_hull_meV_per_atom": 20, "magnetic_order": "antiferromagnetic"}, "notes_on_the_results": {"notes": ["The gap of these bands, 1.43 eV, is well under HSE06's, 2.50, but HSE06 can overstate the gaps of such compounds, so either may be the nearer.", "The magnetic cell is twice as large as the crystal's primitive cell. That folds the bands, so the next band can be the same one, brought from another wavevector."], "on_the_method": {"known_error": "We have no test on magnets or on bands as narrow as its electrons', whose masses depend strongly on the functional and the U, and whose real carriers often hop as small polarons."}}, "run_times": {"this_property": ["r²SCAN+U+rVV10 single point with band energies, 5 runs (18 atoms, 96 k-points, spin-polarised): from 19 s (bands at 26 k-points) to 2.0 min (bands at 320 k-points) on 16 vCPUs (Intel Xeon), summing to 5.2 min.", "BoltzTraP2, band interpolation and Boltzmann transport (18 atoms, 14 bands, 403 irreducible k-points): 3 s on 4 vCPUs (AMD EPYC).", "Together these used 84 vCPU-minutes."]}}